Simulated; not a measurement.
{"formula": "U2Ga3Al", "space_group": "P6_3/mmc", "property": "optical response and colour of a metal", "method": {"name": "r²SCAN", "program": "dft", "known_error": "In our tests on 21 metals, its reflectance near 633 nm missed the measured one by 4 percentage points in the median, but by 19 to 28 in copper, TiN and AuAl₂, and in an earlier test by 38 in VN."}, "notes": ["The spectrum is that of independent particles, without local fields or spin–orbit coupling. The free electrons' damping isn't calculated, but taken as 0.1 eV. The transitions between bands are smeared by 0.1 eV, and their lifetimes, which would smooth peaks and dips, are left out.", "A reflectance is a flat surface's at normal incidence, and the colour is that of its mirror reflection in daylight. They and ε are means over polarisations. The film is free-standing and has that mean ε, and the sunlight is AM1.5G. The sphere is far smaller than the wavelength, and a value for a range is a mean over photon energy. The dip is the lowest clear local minimum from 390 to 750 nm, and its place is only rough.", "These are the figures of the magnetic order that is given, and can change much with that order. The plasma energy and colour can be far off if the moments are false. Correlation, which makes the electrons of a narrow f band heavier, is left out, so the real plasma energies are probably lower. r²SCAN misplaces the f levels of uranium, so the transitions from or to them are unreliable.", "The lowest plasmon is taken as the first energy at which ε₁ rises through zero with an ε₂ under 2, or under 5 if that zero is sharp. The strongest peak of energy loss can lie far higher. Over 8 eV ε₁ often grazes zero, so the plasmon can be many eV wide, and another zero could have counted. Its energy hasn't been tested against measurement.", "The remaining notes are on the crystal's structure and ground state.", "A partly filled 5f shell has several states in r²SCAN, and a calculation can end in one that is up to 0.1 eV per atom above the lowest, with another gap and another ranking of the magnetic orders. In our tests, r²SCAN's volumes for metals with moments on uranium ran from 4% too small to 7% too large.", "DFT can miss strong correlation in the 5f bands of uranium, so the real states at the Fermi level may be quite different.", "r²SCAN can give a metal moments that are too large, or that the real one lacks, and can choose the wrong order."], "caution": "The crystal's structure or ground state is in some doubt; see the notes after the results.", "values": {"unscreened_plasma_energy_of_free_electrons_eV": 2.36, "least_unscreened_plasma_energy_over_polarisations_eV": 2.27, "polarisation_of_plasmon_and_onset": "along c", "lowest_plasmon_eV": 14.83, "interband_onset_eV": null, "reflectance_percent": {"450 nm": 54, "550 nm": 60, "633 nm": 57, "650 nm": 56}, "permittivity_at_633_nm": {"ε1": 7.4, "ε2": 30}, "dip_in_reflectance": {"wavelength_nm": 670, "reflectance_percent": 55}, "interband_ε2": {"0.5 eV": 61, "0.75 eV": 62, "1 eV": 54, "1.25 eV": 47, "1.5 eV": 32, "2 eV": 31, "3 eV": 21, "5 eV": 11}, "colour_CIELAB": {"L*": 81, "a*": -2, "b*": 4, "C*": 4}, "sunlight_absorbed_by_an_opaque_piece_percent": 40, "daylight_through_a_10_nm_film_percent": 15, "width_of_hyperbolic_range_eV": 0.0, "absorption_of_a_small_sphere_in_water_um2_per_um3": {"400 to 700 nm": 11, "700 to 1350 nm": 3.9}, "mean_interband_ε2_from_800_to_2500_nm": 51}, "structure": {"cell": {"a": 5.681, "c": 8.201}, "sites": [["U", "4f", "1/3", "2/3", 0.0916], ["Ga", "6h", 0.8231, 0.6462, 0.25], ["Al", "2a", 0, 0, 0]], "relaxed_in": "r²SCAN", "starting_structure": "a calculated one from the Alexandria database"}, "ground_state": {"method": "r²SCAN", "program": "dft", "energy_above_hull_meV_per_atom": 19, "magnetic_order": "antiferromagnetic"}, "notes_on_the_results": {"notes": ["The free electrons' plasma energy is 2.36 eV (2.3 across c and 2.5 along c). The plasmon is given for light polarised along c, where the crystal conducts best. That polarisation's ε₁ first rises through zero at 0.32 eV, but with an ε₂ of 51 that is too damped to count as a plasmon. The lowest zero that is sharp, or has little loss, is the plasmon at 14.83 eV.", "For light polarised along c, the ε₂ of the transitions between bands is already over 1 at 0.3 eV, the lowest energy that is looked at, so no onset is given. A clear window, in which it stays under 1 just above the plasmon, is looked for only where the plasmon lies under 5 eV.", "The absorption of a small sphere of it in water has no strong, clear peak between 0.5 and 5 eV, but rises to 48 μm² per μm³ by 5 eV. The sphere's plasmon needs ε₁ near −3.5 and a small ε₂.", "From 1.42 eV to 1.75 eV, ε₁ is negative for one polarisation and positive for another, and that is the widest of several such stretches. But to count as hyperbolic it has to be larger in size than ε₂ in both, and no such range is 0.05 eV wide. Within that stretch it comes nearest at 1.57 eV, where ε is 2.9 + 27i across c and −3.9 + 35i along c.", "The remaining notes are on the crystal's structure and ground state.", "The ground state's moments on uranium are the spins alone, without the orbital moments that spin–orbit coupling brings. The real moments on uranium, and their order, may be quite different, and in many such metals they vanish."]}, "run_times": {"this_property": ["r²SCAN single point with independent-particle optics (12 atoms, 486 k-points, 115 empty bands, k·p interpolation between the k-points, spin-polarised): 72 min on 4 vCPUs (AMD EPYC 9R45)."]}}